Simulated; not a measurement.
{"formula": "Bi2(SeO4)(TeO3)2", "space_group": "C2/c", "property": "lattice thermal conductivity", "of": {"temperature_K": 600}, "method": {"name": "the phonons' Boltzmann equation with three-phonon, four-phonon and isotope scattering, and wave-like tunnelling between branches, on forces from r²SCAN", "program": "The DFT code, phono3py 4.13 and FourPhonon 1.3, with our own scripts for the force constants", "known_error": "In our tests near 300 K, some in PBEsol, crystals that were too anharmonic for this method or had imaginary modes came out at 0.3 to 4 times the measured value."}, "notes": ["Wavevectors q are in the reciprocal axes of the conventional cell.", "The vibrations are calculated without spin–orbit coupling, which can shift them with such heavy atoms.", "The remaining notes are on the crystal's structure and ground state.", "With spin–orbit coupling a gap in r²SCAN is usually too narrow, so it needn't be nearer the real one than the gap without."], "caution": "Some of these results are doubtful; see the notes after them.", "values": {"conductivity_W_per_m_K": null}, "structure": {"cell": {"a": 16.073, "b": 7.671, "c": 8.178, "beta": 112.18}, "sites": [["Bi", "8f", 0.184, 0.1519, 0.1485], ["Te", "8f", 0.1165, 0.4293, 0.4641], ["Se", "4e", 0, 0.9019, 0.25], ["O", "8f", 0.0146, 0.2195, 0.9253], ["O", "8f", 0.0916, 0.0226, 0.309], ["O", "8f", 0.1302, 0.3753, 0.2495], ["O", "8f", 0.1954, 0.2711, 0.6201], ["O", "8f", 0.2012, 0.3857, 0.0039]], "relaxed_in": "r²SCAN", "starting_structure": "a measured one from the Crystallography Open Database"}, "ground_state": {"method": "r²SCAN", "program": "dft", "energy_above_hull_meV_per_atom": 21, "magnetic_order": "none"}, "notes_on_the_results": {"notes": ["The conductivity isn't settled, since at 600 K the calculated widths of its phonons are on average 19.9% of their frequencies, counting none as over 100%, and we trust this perturbation theory only up to 8%. Without four-phonon scattering, whose calculated rates are unsure once they are so high, the mean width would be 8.2%. The fitted force constants give no imaginary phonon.", "The solution itself came to 0.70 W/(m K), as a mean over directions. That and the figures below may be far off, and count as no values. In our tests, crystals that were too anharmonic mostly came out at 0.4 to 0.9 times their measured conductivities, but CuI at 4 times. The force constants were fitted to the forces in 70 randomly displaced supercells, with Born charges found by perturbation theory with r²SCAN.", "By direction, the solution came to 0.61 W/(m K) along a, 0.63 along b and 0.81 along c, and its principal values are 0.60, 0.63 and 0.86. The lowest lies 3° from a.", "The heat capacity is 2.46 MJ/(m³ K). In displacements as large as classical thermal motion's, the cubic forces are 21% of the harmonic ones. The strongest bonds set that figure, which says little of a loosely held atom. Over all the modes, most of which carry little heat, the phonons' widths are on average 19.9% of their frequencies, and would be 8.2% without four-phonon scattering. Four-phonon collisions make 36% of the scattering of those that carry the heat.", "Half of the heat is carried by phonons below 33 cm⁻¹, and nine tenths below 607, in a spectrum that reaches 894 and whose widest gap runs from 496 to 600. Half is carried by free paths of over 2.2 nm, in modes that hold 0.54% of the heat capacity. Half is carried by phonons that are faster than 1.7 km/s, and half by those that live longer than 1.2 ps. These medians follow whichever modes still carry the heat, so more scattering can raise them.", "By frequency, in steps of 100 cm⁻¹ from zero, the shares of the heat are 69, 8, 3, 4, 5, 0 and 7%, with 3% above 700. By branch, counted from the lowest at each wavevector, the first 6 carry 12, 23, 22, 3, 1 and 0%, and the other 84 together 37%.", "These are the 8 modes with the largest shares of the heat on this mesh of 210 wavevectors, each with its number of equivalent wavevectors, its frequency, speed and lifetime, and their joint share: branch 3 at q = (1/3, 0, 0), ×2, 25 cm⁻¹, 3.2 km/s, 5.9 ps, 6.1%; branch 3 at q = (0, 0, 1/5), ×2, 33 cm⁻¹, 3.5 km/s, 3.8 ps, 5.2%; branch 2 at q = (0, 0, 1/5), ×2, 18 cm⁻¹, 2.0 km/s, 9.4 ps, 4.3%; branch 2 at q = (0, 1/7, 0), ×2, 13 cm⁻¹, 2.1 km/s, 11 ps, 3.8%; branch 3 at q = (1/3, 1/7, 0), ×4, 25 cm⁻¹, 2.8 km/s, 2.2 ps, 2.9%; branch 3 at q = (0, 1/7, 0), ×2, 16 cm⁻¹, 2.5 km/s, 6.0 ps, 2.9%; branch 1 at q = (0, 0, 1/5), ×2, 18 cm⁻¹, 2.0 km/s, 5.9 ps, 2.5%; branch 2 at q = (1/3, 0, 0), ×2, 15 cm⁻¹, 1.9 km/s, 6.0 ps, 2.2%. The modes nearest Γ also stand for the longer waves that the mesh misses, so their shares, and those of the lowest frequencies, depend on the mesh. The four-phonon rates are sampled at random, so the lifetime and share of a mode that is scattered mostly that way can be far off.", "It would be 20% higher without four-phonon scattering, the same with one isotope of each element, and the same by relaxation times, which treat every collision as resisting the flow. Tunnelling between modes gives 77% of it, or 0.54 W/(m K), which is left out of the shares of the heat above. Our own correction for the longest sound waves, which phono3py's mesh samples poorly, gives 4% of the conductivity. In grains of 100 nm, whose walls scatter every phonon, it is 0.69 W/(m K), or 99% as much. That includes 0.54 W/(m K) of tunnelling, which was calculated again with the walls' scattering added to the modes' widths. Of the heat in those grains, tunnelling aside, half is carried below 34 cm⁻¹ and nine tenths below 613, and the lowest three branches carry 55%. With tunnelling, the conductivity within such a grain is 0.60 W/(m K) along a, 0.62 along b and 0.80 along c. Tunnelling isn't calculated again for the mean values without four-phonon scattering and with one isotope of each element, but is held at 0.54 W/(m K).", "By the fitted force constants, the lowest optical mode at Γ is 39 cm⁻¹, moving the atoms mostly along a, with 66% of its kinetic energy on Bi, 15% on Te and 14% on O; and the lowest mode of the waves that double the cell, at the zone-boundary point q = (1, 0, 0), is 21 cm⁻¹, moving the atoms mostly along b, with 47% of its kinetic energy on Bi, 33% on Te and 19% on O. Under 40 cm⁻¹ the fit can be off by tens of cm⁻¹, and can hide a weak instability. A mode can be low because its atoms are heavy, so these shares needn't show which atom is held most loosely.", "At 600 K its phonons are strongly damped. Heat then also shifts their frequencies, which is left out, and can change the value by a third or more.", "A separate calculation of its harmonic spectrum, by frozen waves, found no imaginary mode at its own wavevectors.", "The remaining notes are on the crystal's structure and ground state.", "The ground state's band edges weren't searched for again with spin–orbit coupling, so its gap with that may be too wide.", "Without spin–orbit coupling, a wide gap in r²SCAN of an oxide of Bi is typically within about 10% of the measured edge of absorption."]}, "run_times": {"this_property": ["Drawing of randomly displaced supercells: 4 s on 4 vCPUs (Intel Xeon).", "r²SCAN single point, 74 runs: from 15 s (90 atoms, 4 k-points) to 52 s (150 atoms, 4 k-points) on 16 vCPUs, summing to 35 min.", "r²SCAN DFPT permittivity and Born charges with their ground state (30 atoms, 3×3×3 k-mesh, further k-points of its own for the field's response): 34 s on 16 vCPUs (AMD EPYC).", "phono3py and FourPhonon, phonon Boltzmann transport with three-phonon scattering and randomly sampled four-phonon processes, after a fit of force constants to given forces (30 atoms, 210 three-phonon q-points): 10 min on 16 vCPUs (Intel Xeon).", "Together these used 12 vCPU-hours."]}}